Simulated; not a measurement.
{"material": "amorphous SiO₂/largely crystalline HfO₂ with an oxide layer of 75% Sr and 25% Zr", "family": "dipole layers between amorphous silica and largely crystalline hafnia", "design": {"dopant": "Sr", "codopant": "Zr", "share": 25}, "added_cations_1e14_per_cm2": {"Sr": 5.44, "Zr": 1.81}, "method": "Learned potentials made this structure. NEP89 quenched the two films, and PET-MAD relaxed them, and then, with every mass set to 25 u, melted the middle of the stack at 5000 K, held it at 3200 K for 4.5 ps, cooled it to 1400 K in 9 ps and then to 100 K, and relaxed it. r²SCAN at 500 eV (PAW, Γ point, dipole correction) then relaxed it for up to 12 steps, towards 0.12 eV/Å. Atoms tagged 0 stayed where the potentials put them, and those tagged 2 moved as one body. The undoped stacks' and crystalline oxides' values were calculated beforehand in the DFT code, with the same PAW files. A threshold shift is the vacuum step of a blank, which is the same stack with a layer of HfO₂, less this stack's.", "check_against_measurements": "This method missed its check: for six elements, differences between mean shifts were 0.32 V off, where 0.25 was allowed and predicting no change gives 0.44. That supports a large change's direction, and not its size. The other quantities are unchecked. Measured with Sr alone, in other stacks: the most negative of five caps of unknown dose (Kirsch et al., Applied Physics Letters, 2008), whose shifts were 0.25 to 0.6 V in size (Sivasubramani et al., VLSI Symposium 2007). No measured shift was compared for Zr.", "limits": "There is no silicon channel, gate metal or fixed charge, and the layer was put at the interface by hand. The potentials have no explicit long-range electrostatics. PET-MAD's energies favour large dipoles more than r²SCAN's do, so it probably exaggerates differences between layers. The slab's free faces can set its gap. The melt's height is fixed by an assumed volume for each oxide, which the added thickness mostly repeats.", "note": "This is one small glass. Its step scatters from glass to glass by 0.6 to 1.2 V, depending on the layer, so only the mean of many is a prediction. A state's shares are as the DFT code divides it among the atoms, and another division would give other shares.", "zero_of_the_shifts": "The blank only adds HfO₂ to HfO₂, which should shift nothing, yet its vacuum step lies 0.26 ± 0.05 V from that of the stack with no layer, for an unknown cause. So the zero of these shifts is unsure by about that much, and those from the blank were mostly more negative than the measured ones.", "threshold_shift_of_all_cells_V": {"mean": -1.057, "standard_error": 0.075, "cells": 128, "mean_from_the_stack_with_no_layer": -0.793}, "r2SCAN": {"vacuum_step_hafnia_less_silica_eV": -0.523, "slab_gap_eV": 4.148, "highest_filled_state_shares": {"O": 0.95, "Si": 0.0, "Hf": 0.04, "Zr": 0.0, "Sr": 0.01}, "lowest_empty_state_shares": {"O": 0.42, "Si": 0.01, "Hf": 0.56, "Zr": 0.0, "Sr": 0.01}, "threshold_shift_V": -1.084, "largest_force_left_eV_per_angstrom": 0.489, "dopants": {"Sr": {"effective_coordination_number": 5.89, "oxygen_bond_angstrom": 2.567, "share_of_its_oxygens_on_Si": 0.43, "share_of_its_oxygens_on_Hf": 0.57}, "Zr": {"effective_coordination_number": 4.39, "oxygen_bond_angstrom": 2.025, "share_of_its_oxygens_on_Si": 0.67, "share_of_its_oxygens_on_Hf": 0.0}}, "Si_O_Si_bridges": 43, "oxygens_on_one_Si": 11, "O_O_bonds": 0}, "structure_from_the_learned_potentials": {"cell_angstrom": [10.5, 10.5, 29.0], "elements": "O O O Si O Si O Si O O O Si Si O Si O Si O O Si O O O Si Si O O O Si Si O Si O Si O Si O Si O Si O O Si O Si O O O O Si O O O O O O O O O O Si O Si O Si O O O O O Si O Hf Hf O Hf O O O O O O Hf O Hf Hf O Hf O Hf O O O O O Hf Hf Hf O O Hf O Hf O O O O Hf Hf O O O Hf O O O Hf O O Hf O O O Hf O O O O O O Hf O Hf O O O Hf O O Hf O O Hf O O Zr Sr O O O Sr Sr O Zr Sr O O Sr O Sr O O", "tags": "111010011010001111101001000000111001010101100100101101010011110010001110222112122122121111221112111212121121212122121122212221212111212212121221111111111111111111", "positions_angstrom": [[2.536, 5.788, 10.042], [3.112, 0.826, 12.551], [1.718, 2.13, 14.414], [3.048, 6.274, 8.549], [6.146, 6.307, 10.162], [3.704, 4.766, 6.084], [3.866, 1.414, 7.595], [2.726, 0.877, 14.193], [10.143, 8.282, 12.442], [5.513, 8.206, 5.47], [2.856, 6.535, 14.65], [8.765, 9.824, 6.402], [5.03, 0.634, 8.411], [2.208, 0.648, 5.646], [5.422, 8.387, 13.582], [6.356, 0.684, 11.423], [5.699, 7.462, 9.09], [8.575, 7.325, 10.579], [8.397, 1.599, 9.962], [8.962, 6.721, 6.593], [3.251, 4.974, 12.45], [8.94, 5.704, 7.873], [10.147, 10.12, 5.558], [1.962, 5.164, 11.468], [7.987, 1.631, 8.389], [7.657, 6.452, 5.623], [0.04, 3.918, 9.03], [5.44, 9.821, 7.52], [5.764, 9.775, 5.913], [8.961, 4.293, 8.67], [6.925, 8.619, 14.002], [5.492, 9.925, 10.893], [0.37, 1.394, 9.18], [3.611, 1.467, 5.994], [2.461, 5.691, 5.481], [7.624, 5.999, 10.762], [8.666, 0.412, 7.592], [7.953, 0.971, 11.389], [1.766, 6.825, 7.728], [0.754, 10.3, 9.186], [6.324, 6.992, 7.667], [8.151, 4.635, 10.023], [2.128, 1.083, 11.288], [6.371, 1.542, 8.462], [6.106, 6.777, 6.061], [6.177, 8.814, 9.896], [8.414, 3.063, 7.74], [5.112, 5.533, 5.658], [1.95, 10.194, 10.371], [1.471, 6.856, 6.119], [4.474, 0.179, 9.86], [10.214, 9.207, 9.798], [4.819, 0.511, 5.318], [0.758, 8.074, 16.241], [8.879, 8.308, 6.998], [4.798, 4.605, 14.541], [3.632, 4.993, 7.705], [3.628, 3.132, 5.672], [1.035, 6.233, 12.233], [0.626, 1.37, 11.864], [9.359, 8.678, 11.084], [8.497, 9.957, 11.562], [1.202, 9.896, 6.064], [1.726, 8.403, 5.584], [3.987, 5.731, 13.739], [1.096, 9.805, 7.668], [4.09, 7.516, 8.748], [7.354, 10.024, 5.585], [4.996, 6.856, 13.117], [2.427, 2.295, 10.229], [0.846, 2.825, 9.963], [10.402, 6.494, 5.852], [4.093, 9.397, 23.248], [9.35, 9.392, 23.26], [5.24, 0.644, 23.682], [5.579, 9.313, 19.468], [1.627, 4.167, 20.018], [0.314, 2.392, 21.864], [1.536, 5.841, 17.965], [5.565, 5.896, 21.863], [5.236, 4.147, 23.678], [4.102, 0.319, 19.237], [4.089, 5.894, 23.248], [8.096, 2.393, 21.678], [4.482, 0.588, 17.17], [1.431, 0.644, 22.146], [6.845, 4.162, 20.076], [0.171, 7.468, 18.138], [9.677, 1.038, 14.937], [8.156, 5.904, 19.539], [0.316, 9.394, 21.865], [8.091, 5.896, 21.677], [1.739, 0.797, 20.044], [9.465, 5.832, 17.912], [5.843, 9.669, 17.515], [1.426, 7.643, 22.142], [5.585, 4.128, 18.452], [2.855, 2.496, 19.484], [6.904, 7.85, 19.969], [2.8, 0.649, 23.621], [2.602, 8.415, 15.672], [10.493, 7.639, 23.676], [3.061, 5.947, 19.399], [5.235, 7.645, 23.679], [4.129, 5.466, 17.738], [4.142, 2.515, 17.762], [8.054, 0.645, 23.639], [8.792, 9.423, 19.593], [4.09, 2.394, 23.25], [6.712, 2.5, 18.011], [2.839, 5.891, 21.659], [0.526, 9.406, 18.728], [1.427, 4.142, 22.143], [2.845, 9.405, 21.661], [0.951, 3.892, 11.282], [5.571, 9.397, 21.869], [8.185, 2.436, 19.374], [4.027, 7.972, 19.383], [2.796, 4.146, 23.617], [9.348, 2.39, 23.26], [0.311, 5.891, 21.86], [2.918, 9.711, 17.236], [8.05, 7.645, 23.634], [6.681, 4.145, 22.16], [10.493, 4.141, 23.678], [4.132, 4.12, 19.886], [2.843, 2.392, 21.66], [9.402, 2.869, 17.779], [2.797, 7.646, 23.611], [9.357, 0.806, 19.446], [2.404, 9.443, 19.464], [9.478, 7.503, 19.875], [9.345, 5.89, 23.259], [8.725, 8.803, 17.664], [8.05, 4.144, 23.634], [8.1, 9.402, 21.678], [0.175, 4.221, 18.481], [10.497, 0.642, 23.681], [1.637, 7.52, 19.933], [6.685, 0.646, 22.163], [6.894, 0.301, 20.008], [5.57, 2.395, 21.87], [6.68, 7.646, 22.16], [1.588, 2.785, 17.885], [1.996, 9.871, 14.373], [10.27, 2.231, 13.594], [9.25, 9.197, 14.616], [4.452, 8.733, 14.825], [9.621, 4.117, 13.881], [9.329, 4.192, 19.944], [6.976, 3.739, 13.734], [2.164, 8.406, 12.186], [6.801, 5.716, 18.046], [9.623, 6.028, 13.223], [2.897, 4.065, 16.151], [4.846, 9.172, 12.175], [3.958, 1.063, 15.225], [0.099, 0.873, 17.311], [8.343, 1.98, 12.566], [7.004, 7.537, 16.505], [7.746, 5.622, 12.332], [9.011, 6.795, 14.782]]}, "structure_after_r2SCAN": {"cell_angstrom": [10.5, 10.5, 29.0], "elements": "O O O Si O Si O Si O O O Si Si O Si O Si O O Si O O O Si Si O O O Si Si O Si O Si O Si O Si O Si O O Si O Si O O O O Si O O O O O O O O O O Si O Si O Si O O O O O Si O Hf Hf O Hf O O O O O O Hf O Hf Hf O Hf O Hf O O O O O Hf Hf Hf O O Hf O Hf O O O O Hf Hf O O O Hf O O O Hf O O Hf O O O Hf O O O O O O Hf O Hf O O O Hf O O Hf O O Hf O O Zr Sr O O O Sr Sr O Zr Sr O O Sr O Sr O O", "tags": "111010011010001111101001000000111001010101100100101101010011110010001110222112122122121111221112111212121121212122121122212221212111212212121221111111111111111111", "positions_angstrom": [[2.583, 5.832, 10.071], [3.308, 1.06, 12.239], [1.808, 2.066, 14.146], [3.048, 6.274, 8.549], [6.139, 6.312, 10.165], [3.704, 4.766, 6.084], [3.866, 1.414, 7.595], [2.876, 0.894, 13.834], [10.06, 8.1, 12.325], [5.513, 8.206, 5.47], [2.875, 6.551, 14.395], [8.765, 9.824, 6.402], [5.03, 0.634, 8.411], [2.208, 0.648, 5.646], [5.365, 8.328, 13.308], [6.418, 0.64, 11.442], [5.702, 7.459, 9.096], [8.486, 7.407, 10.348], [8.417, 1.572, 9.934], [8.962, 6.721, 6.593], [3.306, 4.779, 12.462], [8.94, 5.704, 7.873], [10.147, 10.12, 5.558], [2.039, 5.117, 11.484], [7.987, 1.631, 8.389], [7.657, 6.452, 5.623], [0.04, 3.918, 9.03], [5.44, 9.821, 7.52], [5.764, 9.775, 5.913], [8.961, 4.293, 8.67], [6.89, 8.568, 13.593], [5.5, 9.962, 10.868], [0.338, 1.414, 9.035], [3.611, 1.467, 5.994], [2.461, 5.691, 5.481], [7.65, 6.025, 10.717], [8.666, 0.412, 7.592], [7.998, 0.996, 11.383], [1.766, 6.825, 7.728], [0.739, 10.35, 9.139], [6.324, 6.992, 7.667], [8.12, 4.641, 9.985], [2.334, 1.2, 10.981], [6.371, 1.542, 8.462], [6.106, 6.777, 6.061], [6.151, 8.844, 9.864], [8.414, 3.063, 7.74], [5.112, 5.533, 5.658], [2.043, 10.276, 10.182], [1.471, 6.856, 6.119], [4.484, 0.255, 9.868], [10.308, 9.195, 9.816], [4.819, 0.511, 5.318], [0.683, 8.107, 15.705], [8.879, 8.308, 6.998], [4.941, 4.811, 14.632], [3.632, 4.993, 7.705], [3.628, 3.132, 5.672], [1.151, 6.2, 12.263], [0.766, 1.539, 11.491], [9.316, 8.652, 10.999], [8.617, 9.996, 11.569], [1.202, 9.896, 6.064], [1.726, 8.403, 5.584], [4.096, 5.722, 13.614], [1.096, 9.805, 7.668], [4.09, 7.516, 8.748], [7.354, 10.024, 5.585], [4.947, 6.834, 12.765], [2.463, 2.439, 9.933], [0.799, 2.783, 9.974], [10.402, 6.494, 5.852], [3.771, 9.409, 22.582], [9.028, 9.404, 22.594], [4.917, 0.656, 23.016], [5.266, 9.354, 18.929], [1.278, 4.17, 19.392], [-0.009, 2.404, 21.198], [1.23, 5.76, 17.345], [5.243, 5.908, 21.197], [4.914, 4.159, 23.011], [3.891, 0.497, 18.681], [3.767, 5.906, 22.581], [7.773, 2.404, 21.011], [4.685, 0.947, 16.758], [1.108, 0.656, 21.48], [6.467, 4.124, 19.361], [-0.105, 7.43, 17.461], [9.783, 0.959, 14.564], [7.848, 5.85, 18.878], [-0.006, 9.406, 21.199], [7.769, 5.908, 21.01], [1.416, 0.817, 19.354], [9.179, 5.781, 17.285], [5.685, 9.725, 17.049], [1.103, 7.655, 21.476], [5.133, 4.193, 17.778], [2.526, 2.507, 18.851], [6.574, 7.812, 19.267], [2.477, 0.661, 22.955], [2.588, 8.492, 15.275], [10.17, 7.65, 23.009], [2.708, 5.988, 18.822], [4.913, 7.656, 23.013], [3.913, 5.707, 17.244], [3.728, 2.73, 17.135], [7.732, 0.656, 22.973], [8.594, 9.397, 18.935], [3.768, 2.406, 22.584], [6.231, 2.323, 17.214], [2.516, 5.903, 20.992], [0.16, 9.373, 18.19], [1.105, 4.154, 21.477], [2.522, 9.417, 20.994], [0.97, 3.917, 11.263], [5.248, 9.409, 21.202], [7.79, 2.356, 18.744], [3.726, 8.052, 18.82], [2.474, 4.157, 22.95], [9.025, 2.402, 22.594], [-0.012, 5.903, 21.194], [2.683, 9.798, 16.789], [7.728, 7.657, 22.967], [6.359, 4.157, 21.493], [10.17, 4.153, 23.012], [3.783, 4.169, 19.278], [2.521, 2.404, 20.993], [8.912, 2.918, 17.065], [2.474, 7.658, 22.945], [9.064, 0.857, 18.815], [2.127, 9.49, 18.773], [9.157, 7.445, 19.204], [9.023, 5.902, 22.593], [8.49, 8.807, 16.997], [7.727, 4.155, 22.967], [7.777, 9.414, 21.011], [-0.16, 4.186, 17.877], [10.175, 0.653, 23.014], [1.327, 7.535, 19.24], [6.363, 0.657, 21.496], [6.596, 0.436, 19.378], [5.248, 2.406, 21.203], [6.358, 7.657, 21.494], [1.216, 2.806, 17.277], [2.198, 9.862, 13.848], [10.338, 2.266, 13.315], [9.084, 9.172, 14.369], [4.565, 8.57, 14.695], [10.028, 4.14, 14.055], [8.966, 4.127, 19.311], [7.643, 4.15, 15.329], [2.119, 8.33, 11.777], [6.657, 5.46, 17.216], [9.708, 6.012, 13.21], [2.459, 4.204, 15.538], [4.69, 9.218, 12.049], [4.134, 0.993, 14.83], [-0.033, 0.858, 16.805], [8.475, 2.07, 12.444], [6.551, 7.597, 16.025], [7.961, 5.72, 12.26], [8.865, 6.679, 14.74]]}, "run_times": ["melt and quench of 2 cells with the learned potential PET-MAD, 64 runs (162 atoms): 3,407 to 6,170 s each on 4 vCPUs (AMD EPYC).", "r²SCAN relaxation, 128 runs (162 atoms): 111 to 1,262 s each on 16 vCPUs (AMD EPYC, Intel Xeon).", "HSE06 single point, 4 runs (162 atoms): 439 to 702 s each on 16 vCPUs (AMD EPYC)."]}